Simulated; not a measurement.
{"formula": "NbO2", "space_group": "P2/c", "property": "Seebeck coefficient against doping and temperature", "of": {"carriers": "electrons"}, "method": {"name": "Boltzmann equation at a constant relaxation time, on HSE06's bands with spin–orbit coupling, as our own script fitted them to its levels and r²SCAN's", "program": "The DFT code and BoltzTraP2 26.3.1", "known_error": "In our tests on five undoped semimetals at 300 K, it had the wrong sign in two, and missed the measured coefficients by 8 to 79 μV/K, while it gave another, Fe₂VAl, a false gap of about 1 eV. In later tests with the DFT code on ScAs and WSi₂, whose bands overlap by over 1 eV, it had the right signs, and missed their small coefficients by up to 7 μV/K. Our only test on a doped crystal whose bands overlap by over 0.1 eV in r²SCAN was Cu₃SbSe₄, which is really a semiconductor, and there it missed measured coefficients by up to 370 μV/K."}, "notes": ["BoltzTraP2 interpolated the bands from 616 k-points that symmetry leaves distinct, and misses further points near the edges by about 7 meV.", "Each mass is that of one parabolic band with as many electrons and the same conductivity or Seebeck coefficient. Those are of the electrons alone, and count the undoped crystal's own among them.", "The values without an axis are for grains of all orientations side by side. In so low a symmetry the axes are the conductivity's principal ones, which are found anew at each doping and temperature.", "While one sign of carrier conducts, the coefficient depends on how the relaxation time changes with energy, and not on its length. The second set of values has scattering in proportion to the density of states, which in doped crystals missed measurements by more, nearly always falling short, and sometimes had the wrong sign. Among undoped semimetals it had the measured sign in CoSi, NbP, NbAs, TaAs and ScAs, but on r²SCAN's bands not in Fe₂VAl.", "Doping only moves the Fermi level in the static crystal's bands, which is crude at 10²¹ per cm³. Phonon drag and polarons are left out, and whether the crystal can be so doped or so heated isn't calculated."], "caution": "Some of these results are doubtful; see the notes after them.", "values": {"seebeck_coefficient_microvolt_per_K": null}, "structure": {"cell": {"a": 4.836, "b": 5.732, "c": 5.044, "beta": 94.25}, "sites": [["Nb", "2e", 0, 0.1246, 0.25], ["Nb", "2f", 0.5, 0.664, 0.25], ["O", "4g", 0.2493, 0.1414, 0.9255], ["O", "4g", 0.2731, 0.3802, 0.4076]], "relaxed_in": "r²SCAN", "starting_structure": "a calculated one from the Alexandria database"}, "ground_state": {"method": "r²SCAN", "program": "dft", "energy_above_hull_meV_per_atom": 78, "magnetic_order": "none"}, "notes_on_the_results": {"notes": ["The fit to HSE06's levels misses by more than our check allows. So the figures are only a guide, and aren't counted as this crystal's values.", "The bands are r²SCAN's, corrected by a fit to HSE06's own levels at 71 k-points. Near the edges the fit misses a point that is left out of it by about 40 meV, on average.", "The bands have an overlap of 0.38 eV, against an overlap of 0.45 eV in r²SCAN with spin–orbit coupling. A narrow gap or an overlap can change much with the method, and these results with it. HSE06 was made self-consistent on a thin k-mesh, which can widen a narrow gap by about 0.05 eV.", "Within 0.3 eV of their bottom, the conduction bands have minima at Γ (one valley).", "If the real crystal has a gap, even HSE06 may leave it too narrow or closed, since the structure was relaxed without one, which can move the bonds that set it.", "The undoped crystal's own electrons and holes change the coefficient by 10 μV/K or more up to 10²⁰ per cm³ at 300 K, up to 10²¹ at 600 K and up to 10²¹ at 900 K, and the second set's often at heavier doping and lower temperature too. Those values, of which some even have their sign reversed, hang on the overlap, and on giving electrons and holes the same relaxation time.", "The undoped values hang on the overlap, and the coefficient above all on the assumption that electrons and holes have the same relaxation time. At 600 K the two sets disagree even in its sign, so the bands alone don't settle it.", "The highest power factor is sought among the dopings of 10¹⁷ to 10²¹ per cm³ that give the coefficient the carriers' own sign, and leave the Fermi level within 0.5 eV of the overlap. At 300, 600 and 900 K it is still rising at one of those limits. At 300, 600 and 900 K its coefficient is under 100 μV/K in size, so the carriers' own conduction of heat would leave a poor thermoelectric.", "The remaining notes are on the crystal's structure and ground state.", "The crystal lies 78 meV per atom above another structure of this formula, one from the Materials Project in space group I4_1/a.", "The ground state's bands, in r²SCAN, touch or overlap only slightly, and that functional can close a real gap."]}, "run_times": {"this_property": ["r²SCAN+SOC single point with band energies, 9 runs (12 atoms, 360 k-points): from 33 s (bands at 132 k-points) to 62 s (bands at 93 k-points) on 16 vCPUs (Intel Xeon), summing to 6.3 min.", "Gaussian-process model of a hybrid's correction to the bands, 5 runs: 2 to 3 s each on 4 vCPUs (AMD EPYC), summing to 11 s.", "HSE06+SOC single point with band energies, 4 runs (12 atoms, 36 k-points, light settings): from 36 s (bands at 13 k-points) to 1.9 min (bands at 18 k-points) on 16 vCPUs, summing to 5.8 min.", "BoltzTraP2, band interpolation and Boltzmann transport (12 atoms, 8 bands, 616 irreducible k-points): 8 s on 4 vCPUs (AMD EPYC).", "BoltzTraP2, band interpolation and search for valleys (12 atoms, 8 bands, 616 irreducible k-points): 7 s on 4 vCPUs (AMD EPYC).", "Together these used 3.3 vCPU-hours."]}}